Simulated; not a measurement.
{"formula": "Cr(O2)F2", "space_group": "C2/m", "property": "Bader charges", "method": {"name": "r²SCAN+rVV10, with Bader's analysis of the density", "program": "our DFT code", "known_error": "In our tests on over 100 crystals, our DFT code's and VASP's mean charges of an element differed by 0.01 e in the median, and by about 0.3 e at most, in perchlorates, where our DFT code's match a calculation with all the electrons."}, "notes": ["A Bader charge is not an oxidation state: in a salt it's usually smaller, and in an alloy it also counts how the atoms share the space.", "Our own script averages the atoms' charges, and gives any maximum of the density on a bond between two like atoms of a non-metal or metalloid to those atoms.", "The remaining notes are on the crystal's structure and ground state.", "Without a U, the gap in r²SCAN+rVV10 of a compound with moments on an open d shell can be several times too narrow.", "r²SCAN+rVV10 can choose the wrong magnetic order, or give one to a crystal that really has none."], "structure": {"cell": {"a": 9.611, "b": 2.944, "c": 4.541, "beta": 110.57}, "sites": [["Cr", "2a", 0, 0, 0], ["O", "4i", 0.057, 0, 0.4523], ["F", "4i", 0.3671, 0, 0.9688]], "relaxed_in": "r²SCAN+rVV10", "starting_structure": "a calculated one from the Alexandria database"}, "values": {"mean_charges_e": {"Cr": 1.99, "O": -0.32, "F": -0.68}, "mean_basin_volumes_Å3": {"Cr": 7.6, "O": 12.6, "F": 13.4}}, "ground_state": {"method": "r²SCAN+rVV10", "program": "our DFT code", "energy_above_hull_meV_per_atom": null, "magnetic_order": "antiferromagnetic"}, "notes_on_the_results": {"notes": ["The remaining notes are on the crystal's structure and ground state.", "The crystal's relaxation began in space group P-1 with 5 atoms in the primitive cell, and ended within 0.03 Å of the higher symmetry of space group C2/m."]}, "run_times": {"this_property": ["Our DFT code, r²SCAN+rVV10 single point with Bader charges (10 atoms, 300 k-points, spin-polarised): 2.0 min on 4 vCPUs (Intel Xeon)."]}}